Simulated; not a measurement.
{"formula": "CsGdCoO3", "space_group": "Cmcm", "property": "relaxed structure and formation energy", "method": {"name": "r²SCAN+U (U = 2.3 eV on Co)", "program": "dft", "known_error": "On oxides and halides with a U in our tests, it missed measured formation enthalpies by 0.03 eV per atom and volumes by 1% on average. Its competing phases and elements may have used any of our builds. Put on one zero, their energies agreed within 0.13 meV per atom in nine of ten, but about one magnetic run in fifty ended in another state."}, "notes": ["A learned potential took the relaxation's first steps, and DFT finished it. No distortion of lower symmetry was looked for, except any that an order of spins or orbitals brings, so the crystal may be unstable against one.", "The hull is built from a list of measured and predicted phases of these elements, in the same method. Most of those were relaxed by a learned potential and then loosely by DFT, which in a few left the potential's cell as it was.", "The energies of the metals with a U, and of O₂, F₂ and Cl₂, each have a shift that is fitted to measured formation enthalpies.", "A label such as O1 counts that element's sites, in the structure's order.", "The formation energy is relative to bcc Cs, ferromagnetic hcp Gd, Co's fitted energy and O₂'s fitted energy.", "Our list of phases has no other structure of this formula, so none was compared.", "In our tests on oxides, the gap in r²SCAN with a U missed measured ones by 0.5 eV on average, and was about as often too wide as too narrow.", "r²SCAN+U can choose the wrong magnetic order, or give one to a crystal that really has none."], "caution": "Some of these results are doubtful; see the notes after them.", "values": {"formation_energy_eV_per_atom": -2.316, "energy_above_hull_meV_per_atom": 32, "band_gap_eV": 1.6, "gap_is_direct": true, "least_direct_gap_eV": 1.6, "density_g_per_cm3": 5.91, "volume_Å3_per_atom": 18.59, "magnetic_order": "ferrimagnetic", "kind_of_order_is_decided_in_this_method": false, "net_moment_μB_per_formula_unit": 4.0, "dimensions_of_bonding": 3, "is_polar": false, "nearest_neighbours_Å": {"Co–O": 1.92, "Gd–O": 2.33, "Cs–O": 3.18}, "neighbours": {"Cs": "8 O (2 at 3.18, 2 at 3.33 and 4 at 3.39 Å) [1 more O at 4.01 Å]", "Gd": "6 O (4 at 2.33 and 2 at 2.36 Å) [GdO₆ octahedron, angles 78 to 102°]", "Co": "4 O (2 at 1.92 and 2 at 2.07 Å) [CoO₄, with angles of 101, 121 and 135°]", "O1": "2 Co at 2.07 Å (121° apart), 2 Gd at 2.36 Å and 2 Cs at 3.18 Å", "O2": "1 Co at 1.92 Å, 2 Gd at 2.33 Å and 3 Cs (1 at 3.33 and 2 at 3.39 Å)"}, "shortest_distances_of_other_pairs_Å": {"Gd–Co": 3.01, "Cs–Co": 3.49, "Cs–Cs": 3.61, "Gd–Gd": 3.61, "Co–Co": 3.61}, "lowest_mixture_of_other_formulas": [{"formula": "Gd2O3", "space_group": "Ia-3", "share_of_atoms": 0.417, "formation_energy_eV_per_atom": -3.81, "structure_is_from": "the Materials Project"}, {"formula": "Cs2CoO2", "space_group": "P2_1/c", "share_of_atoms": 0.417, "formation_energy_eV_per_atom": -1.33, "structure_is_by_analogy": true}, {"formula": "CoO", "space_group": "P6_3mc", "share_of_atoms": 0.167, "formation_energy_eV_per_atom": -1.233, "structure_is_from": "the Materials Project"}], "energy_above_that_mixture_meV_per_atom": 32}, "structure": {"cell": {"a": 3.608, "b": 13.264, "c": 9.322}, "sites": [["Cs", "4c", 0, 0.2725, 0.25], ["Gd", "4a", 0, 0, 0], ["Co", "4c", 0, 0.5471, 0.25], ["O", "4c", 0, 0.9704, 0.25], ["O", "8f", 0, 0.3974, 0.5595]], "relaxed_in": "r²SCAN+U (U = 2.3 eV on Co)", "before_relaxation": {"source": "a calculated one from the Open Quantum Materials Database", "space_group": "Cmcm", "cell": {"a": 3.585, "b": 13.116, "c": 9.246}, "sites": [["Cs", "4c", 0, 0.2713, 0.25], ["Gd", "4a", 0, 0, 0], ["Co", "4c", 0, 0.5461, 0.25], ["O", "4c", 0, 0.9668, 0.25], ["O", "8f", 0, 0.3954, 0.559]]}}, "notes_on_the_results": {"notes": ["Through its 6 O, Gd shares edges with 2 Gd and 4 Co, and corners with 2 Gd (Gd–O–Gd 161°). Through its 4 O, Co shares edges with 4 Gd, and corners with 2 Co (Co–O–Co 121°). That count leaves out Cs.", "The CoO in the mixture lies 4 meV per atom below its usual form, which is in space group Fm-3m (COD 1533087).", "The relaxed crystal is itself among the listed phases, one from OQMD.", "The magnetic order is undecided, since the lowest states are too close to rank with confidence.", "Occupations of the d shells' natural orbitals, out of 1 for each spin, with U = 2.3 eV on Co: Co, majority 0.99 × 3, 0.98 × 2 and minority 0.98, 0.97, 0.18, 0.13, 0.08.", "The electrons with a U may settle in several states, and this is the lowest that a search found in this cell.", "The band gap is direct, at the zone-boundary point k = (0.5, 0.5, 0). Both edges of the gap belong to the majority spin. Here k is in the reciprocal axes of the conventional cell."]}, "run_times": {"relaxation_and_ground_state": ["The learned potential PET-OMat, first guess at the structure, which DFT may not use (12 atoms): 8 s on 4 vCPUs (Intel Xeon).", "r²SCAN+U single point, 8 runs (spin-polarised): from 6 s (12 atoms, 24 k-points, light settings) to 45 s (24 atoms, 80 k-points) on 4 vCPUs, summing to 2.5 min.", "r²SCAN+U search for the lowest filling of the orbitals, 2 runs (12 atoms, 12 k-points, spin-polarised, light settings): 9 to 74 s each on 4 vCPUs (Intel Xeon).", "r²SCAN+U relaxation, 2 runs (spin-polarised): 8 s (12 atoms, 40 k-points, 5 steps) and 19 s (24 atoms, 80 k-points, 4 steps) on 16 vCPUs (AMD EPYC).", "r²SCAN+U relaxation (12 atoms, 160 k-points, spin-polarised, 4 steps): 5 s on one H100 GPU.", "r²SCAN+U single point, 10 runs (spin-polarised, light settings): from 14 s (12 atoms, 60 k-points) to 34 s (24 atoms, 20 k-points) on 4 vCPUs (Intel Xeon), summing to 3.6 min.", "r²SCAN+U single point, 3 runs (24 atoms, 30 k-points, spin-polarised, light settings): 12 to 15 s each on 16 vCPUs, summing to 39 s.", "r²SCAN+U single point with band energies (12 atoms, 160 k-points, bands at 84 k-points, spin-polarised): 15 s on 16 vCPUs (AMD EPYC).", "r²SCAN+U single point with band energies (12 atoms, 160 k-points, bands at 15 k-points, spin-polarised): 2.3 min on 4 vCPUs (AMD EPYC 7571).", "Together these used 61 vCPU-minutes and 5 s of an H100."]}}